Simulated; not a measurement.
{"property": "migration barrier, by several methods", "host": "ZnO", "host_structure": "wurtzite", "defect": "interstitial Br", "charge": 1, "unpaired_electrons": 0, "definition": "The highest point of the lowest path that was found on which the guest can travel without end in at least one direction, counted from the defect's lowest form (a form is a relaxed local minimum), at a fixed charge and spin. As for diffusion in equilibrium, the path needn't pass through that form, though a guest that starts there has to get out of it first. The guest may take a host atom's site while that atom stays beside it (within 3.3 Å for the lowest form, unless the path has a lower one, and about 4.7 Å on the way, or 0.3 Å more in the larger cell). It leaves out the energy to form the defect, and any trapping at others. That path is r²SCAN's, for travel within the (0 0 1) plane. A rough first look in r²SCAN tried the charges +1 and −1. This one was taken as the lowest of those over part of the gap. It needn't be the stable one at a given Fermi level.", "in_every_method": "The structures are r²SCAN's, in fixed supercells on the host's r²SCAN lattice, and the other methods' values are at those. A method shares the doubts of those that it builds on. There is no zero-point, thermal or spin–orbit term, and the two functionals have no added dispersion term. The values are for supercells with no spin polarisation, and a state with opposite moments on two parts of the defect can be lower. A charged cell has a uniform background, and no correction, which would nearly cancel in a barrier.", "check_against_measurements": "The only measured barriers of interstitials in oxides were of H, Li and He in TiO₂, SnO₂ and In₂O₃. The methods agreed far better with each other than with those. The search can miss a lower form or path, which no later method would mend, and a measured barrier can include trapping or be along a harder direction.", "methods": [{"method": "r²SCAN", "program": "dft", "how": "Plane-wave PAW DFT, on the host's r²SCAN lattice, with the supercell fixed and all atoms free. Forms were relaxed from many starts and joined by climbing-image elastic bands, in r²SCAN at 420 eV, in 96 sites with one mean-value k-point. The search then went on from its low forms and hops in 300 sites with one mean-value k-point. In all it took 97 relaxations and 69 bands in r²SCAN. r²SCAN's barrier is from single points on the deciding structures, at 520 eV with 2×2×2 k-points. Those runs were made earlier, and aren't among the times below.", "known_error": "It missed 5 measured barriers in oxides by 0.42 eV on average (at worst 1.16 too low).", "doubts": ["Some of these results are doubtful; see the notes after them."], "barrier_eV": 0.54, "notes_on_the_results": {"doubts": ["In r²SCAN a form with the displaced host atom further from the guest, or the host further rearranged, lies up to 0.2 eV below the lowest compact form. It isn't the zero here, so the barrier may be too low by that much, or the defect may break up before it travels."]}}, {"method": "HSE06", "program": "dft", "how": "r²SCAN's value, plus the change from r²SCAN to HSE06 in self-consistent single points, in 96 sites at 520 eV with one mean-value k-point.", "known_error": "It missed 5 measured barriers in oxides by 0.44 eV on average (at worst 1.17 too low).", "barrier_eV": 0.6}, {"method": "RPA+ on r²SCAN's orbitals", "program": "dft", "how": "r²SCAN's value, plus the change from r²SCAN to exact exchange with random-phase correlation and a local short-range correction, evaluated once on r²SCAN's orbitals. That is for the whole cell of 96 sites at 500 eV, without the cores' correlation, at the one k-point (½, ½, 0).", "known_error": "It missed 5 measured barriers in oxides by 0.47 eV on average (at worst 1.16 too low). Another k-point moved its change by up to 0.24 eV in a test with a small gap, and by 0.03 or less in four others.", "barrier_eV": 0.6, "each_run_with_its_scf": ["29.7 minutes on 32 vCPUs, with 29 GiB", "30.5 minutes on 32 vCPUs, with 30 GiB"]}, {"method": "RPA+ on HSE06's orbitals", "program": "dft", "how": "HSE06's value, plus the change from HSE06 to exact exchange with random-phase correlation and a local short-range correction, evaluated once on HSE06's orbitals. That is for the whole cell of 96 sites at 500 eV, without the cores' correlation, at the one k-point (½, ½, 0).", "known_error": "It missed 5 measured barriers in oxides by 0.47 eV on average (at worst 1.16 too low). Other k-points moved its change by up to 0.05 eV in five hops in Si and Ge.", "barrier_eV": 0.62, "each_run_with_its_scf": ["39.6 minutes on 32 vCPUs, with 38 GiB", "46.1 minutes on 32 vCPUs, with 38 GiB"]}, {"method": "CCSD(T) embedded in RPA+", "program": "dft", "how": "The value in RPA+ on HSE06's orbitals, plus the change when coupled cluster with singles, doubles and perturbative triples replaces it for a region around the defect, in the same cell and at the same k-point. It keeps about 8 to 11 virtual natural orbitals for each occupied one, with an MP2 correction for more. The rest of the crystal stays in RPA+.", "known_error": "It missed 5 measured barriers in oxides by 0.46 eV on average (at worst 1.13 too low). A larger region or more virtual orbitals moved it by up to 0.03 eV in five simple closed-shell hops.", "why_null": "It wasn't run, since a region of whole shells, with all the nearest neighbours of the atoms that change, would have over about 48 occupied orbitals, the limit that was set for these machines' memory.", "barrier_eV": null}], "structures": {"about": "r²SCAN's places in the smaller cell, in Å, of the atoms near the change, at the minimum and then at the saddle, where like atoms are paired by nearness. The saddle needn't lie beside the minimum, so the arrows needn't show a single hop, and an atom's periodic image may be nearer to the guest than the place that is shown.", "unit_cell_ang": [[3.235, 0.0, 0.0], [-1.618, 2.802, 0.0], [0.0, 0.0, 5.211]], "supercell_ang": [[0.0, 0.0, 10.422], [0.0, 11.207, 0.0], [-9.705, -5.603, 0.0]], "atoms": ["Br 0.00 0.00 0.00 → 0.87 -0.34 0.64", "O -0.90 -0.52 1.51 → -1.03 -0.58 0.44", "Zn 1.71 0.99 1.50 → 1.55 1.53 1.92", "Zn -0.57 -0.33 -2.37 → -0.52 -0.27 -1.64", "O 1.30 2.67 0.65 → 1.27 2.81 0.62", "O 1.23 0.71 3.34 → 1.25 0.81 3.59", "O -2.17 0.73 -2.19 → -2.12 0.73 -2.04", "O -0.45 -2.24 -2.19 → -0.43 -2.17 -2.02", "O 2.96 -0.20 0.65 → 3.01 -0.31 0.60", "Zn -2.38 0.83 1.53 → -2.21 0.71 1.30", "O 1.19 0.69 -2.04 → 1.17 0.69 -2.05", "Zn -0.48 -2.47 1.53 → -0.55 -2.44 1.32", "O -0.45 -0.25 -4.52 → -0.44 -0.26 -4.57", "Zn -0.45 -0.26 3.76 → -0.42 -0.26 3.87", "Zn 1.19 2.63 3.91 → 1.16 2.79 4.14", "O 2.82 3.49 3.25 → 2.79 3.47 3.22", "Zn 2.92 3.60 1.28 → 2.97 3.67 1.23", "O -2.14 0.75 3.49 → -2.03 0.69 3.25", "O -0.42 -2.23 3.49 → -0.44 -2.13 3.25", "Zn -0.43 -2.28 -4.21 → -0.42 -2.15 -4.00", "Zn -2.19 0.77 -4.21 → -2.08 0.71 -4.01", "Zn 1.26 0.73 -4.09 → 1.20 0.70 -4.02", "O -3.73 -0.21 0.61 → -3.77 -0.26 0.63", "Zn 2.79 -2.08 1.24 → 2.83 -2.22 1.27", "O 1.16 -3.04 0.66 → 1.17 -3.16 0.66", "O -2.05 -3.12 0.61 → -2.16 -3.18 0.60", "Zn 2.83 -0.23 -1.34 → 2.83 -0.23 -1.44", "Zn 4.58 0.73 1.28 → 4.51 0.71 1.30", "Zn -0.41 3.46 1.24 → -0.47 3.53 1.26", "Zn 2.87 -0.29 3.91 → 2.87 -0.30 3.94", "O -0.42 3.50 3.22 → -0.42 3.49 3.24", "Zn -3.61 -2.08 1.21 → -3.65 -2.11 1.26", "Zn 1.21 2.56 -1.34 → 1.20 2.53 -1.36", "Zn -3.67 -0.22 -1.37 → -3.69 -0.24 -1.35", "Zn -2.02 -3.07 -1.37 → -2.05 -3.06 -1.36", "Zn -2.05 2.50 -1.34 → -2.07 2.56 -1.33", "O 4.44 0.70 3.24 → 4.42 0.70 3.26", "O -2.05 2.52 0.66 → -2.04 2.54 0.65", "O 4.46 2.58 0.64 → 4.43 2.55 0.65", "Zn 1.14 -3.03 -1.34 → 1.18 -3.07 -1.33"]}, "run_times": ["r²SCAN single point, in the DFT code, 2 runs (97 atoms): 7 to 10 s each on 16 vCPUs (AMD EPYC).", "HSE06 single point, in the DFT code, 2 runs (97 atoms): 66 to 69 s each on 16 vCPUs (AMD EPYC).", "RPA+ single point on r²SCAN's orbitals, in the DFT code, 2 runs (97 atoms): 1,782 to 1,833 s each on 32 vCPUs (AMD EPYC).", "RPA+ single point on HSE06's orbitals, in the DFT code, 2 runs (97 atoms): 2,381 to 2,767 s each on 32 vCPUs (AMD EPYC)."]}